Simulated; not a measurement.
{"material": "amorphous Sr₀.₈Si₀.₂O₁.₂ on 4H-SiC", "family": "amorphous insulators on GaN and silicon carbide", "design": {"channel": "4H-SiC", "host": "Sr", "guest": "Si", "share": 0.2, "nitrogen": 0}, "what": "one periodic stack of amorphous Sr₀.₈Si₀.₂O₁.₂ and 4H-SiC(0001), with two interfaces", "formula": "Sr36C120H24O66Si129", "method": "Quenched from the melt with the learned potential PET-MAD, and partly relaxed in r²SCAN with the channel's inner planes held. The barriers use this stack's line-up, HSE06 edges for the channel, and dielectric-dependent PBE0 edges for the vibrating glass. The channel is two mirrored halves, whose backs are capped with hydrogen and face each other across a gap.", "check_against_measurements": {"summary": "Barriers for holes were compared with 18 photoemission values from three groups, mostly of simple oxides on GaN. A change of insulator within one group's values was 0.63 eV off, against 1.03 eV for predicting no change, but among the metal oxides alone it was hardly better than predicting no change. Barriers for electrons failed the same check (1.6 eV off, no better than no change), and oxynitrides, the interface's own dipole and the other properties are unchecked.", "properties": {"barrier for holes": {"bar": "missed, with an error in a change of 0.63 eV, where 0.5 was allowed and predicting no change gives 1.03", "least_change_taken_as_resolved": "0.65 eV"}}, "failed": {"barrier for electrons": "an error in a change of 1.63 eV, against a bar of 0.50 and 1.60 for predicting no change"}}, "known_limit": "Against 12 measured cases on GaN and SiC, ten of this method's conduction edges were within about 0.8 eV, as often high as low. MgO's was about 3 eV too low, and that of an oxide of Al and Ti 1.5 eV too high. So a change in the barrier for electrons between insulators was no better than predicting none.", "caveats": ["By our own rule, a cell is partly crystallised if its cations' strongest Bragg peak is over half a perfect crystal's. Glassy ones have 0.15 to 0.4 of it, and some lie between.", "The hybrid's gaps of these glasses can miss those of real films by about 2 eV either way. Silica's is 9.9 eV against a measured 8.9 (Afanas'ev and Stesmans, 2000), and MgO's barriers on GaN are 2.3 eV for holes and 0.1 for electrons, against a measured 1.2 and 2.8 (Supardan and colleagues, 2019)."], "quench_ps": 13.8, "partly_crystallised": false, "strongest_bragg_peak_of_the_cations": 0.21, "barriers_ev": {"electrons": -0.239, "holes": 2.19}, "r2scan_gap_at_one_k_point_ev": 1.777, "largest_force_left_ev_angstrom": 0.181, "structure_from_learned_potential": {"lattice_angstrom": [[9.228, 5.328, 0.0], [-9.228, 5.328, 0.0], [0.0, 0.0, 49.125]], "sites_fractional": [["Si", 0.0005, 0.5058, 0.5604], ["Si", 0.167, 0.8356, 0.5566], ["Si", 0.0026, 0.0051, 0.5593], ["Si", 0.1667, 0.3338, 0.56], ["Si", 0.332, 0.6688, 0.5558], ["Si", 0.3374, 0.168, 0.5598], ["Si", 0.4985, 0.5006, 0.5589], ["Si", 0.6606, 0.8326, 0.5587], ["Si", 0.4968, 0.997, 0.5557], ["Si", 0.6691, 0.3347, 0.5601], ["Si", 0.8322, 0.6695, 0.561], ["Si", 0.8327, 0.165, 0.5505], ["C", 0.1644, 0.6671, 0.5445], ["C", 0.3332, 0.0014, 0.5442], ["C", 0.1697, 0.1699, 0.546], ["C", 0.3307, 0.5004, 0.5455], ["C", 0.498, 0.8332, 0.5435], ["C", 0.5027, 0.3344, 0.546], ["C", 0.6665, 0.668, 0.5459], ["C", 0.8327, 0.9983, 0.5447], ["C", 0.6648, 0.1658, 0.5453], ["C", 0.8337, 0.5025, 0.5466], ["C", 0.9994, 0.8353, 0.5463], ["C", 0.9996, 0.3358, 0.5462], ["Si", 0.1656, 0.6666, 0.5064], ["Si", 0.3327, 0.0003, 0.5063], ["Si", 0.168, 0.1675, 0.5074], ["Si", 0.3331, 0.4996, 0.5069], ["Si", 0.4994, 0.8327, 0.5059], ["Si", 0.5007, 0.334, 0.5075], ["Si", 0.6667, 0.6663, 0.5074], ["Si", 0.8334, 0.9988, 0.506], ["Si", 0.6656, 0.1668, 0.5059], ["Si", 0.8331, 0.5012, 0.5077], ["Si", 0.9996, 0.8334, 0.5073], ["Si", 0.0008, 0.3346, 0.5065], ["C", 0.1667, 0.5, 0.4939], ["C", 0.3333, 0.8333, 0.4939], ["C", 0.1667, 1.0, 0.4939], ["C", 0.3333, 0.3333, 0.4939], ["C", 0.5, 0.6667, 0.4939], ["C", 0.5, 0.1667, 0.4939], ["C", 0.6667, 0.5, 0.4939], ["C", 0.8333, 0.8333, 0.4939], ["C", 0.6667, 1.0, 0.4939], ["C", 0.8333, 0.3333, 0.4939], ["C", 0.0, 0.6667, 0.4939], ["C", 0.0, 0.1667, 0.4939], ["Si", 0.1667, 0.5, 0.4553], ["Si", 0.3333, 0.8333, 0.4553], ["Si", 0.1667, 1.0, 0.4553], ["Si", 0.3333, 0.3333, 0.4553], ["Si", 0.5, 0.6667, 0.4553], ["Si", 0.5, 0.1667, 0.4553], ["Si", 0.6667, 0.5, 0.4553], ["Si", 0.8333, 0.8333, 0.4553], ["Si", 0.6667, 1.0, 0.4553], ["Si", 0.8333, 0.3333, 0.4553], ["Si", 0.0, 0.6667, 0.4553], ["Si", 0.0, 0.1667, 0.4553], ["C", 0.1667, 0.6667, 0.4425], ["C", 0.3333, 0.0, 0.4425], ["C", 0.1667, 0.1667, 0.4425], ["C", 0.3333, 0.5, 0.4425], ["C", 0.5, 0.8333, 0.4425], ["C", 0.5, 0.3333, 0.4425], ["C", 0.6667, 0.6667, 0.4425], ["C", 0.8333, 0.0, 0.4425], ["C", 0.6667, 0.1667, 0.4425], ["C", 0.8333, 0.5, 0.4425], ["C", 0.0, 0.8333, 0.4425], ["C", 0.0, 0.3333, 0.4425], ["Si", 0.1667, 0.6667, 0.4041], ["Si", 0.3333, 0.0, 0.4041], ["Si", 0.1667, 0.1667, 0.4041], ["Si", 0.3333, 0.5, 0.4041], ["Si", 0.5, 0.8333, 0.4041], ["Si", 0.5, 0.3333, 0.4041], ["Si", 0.6667, 0.6667, 0.4041], ["Si", 0.8333, 0.0, 0.4041], ["Si", 0.6667, 0.1667, 0.4041], ["Si", 0.8333, 0.5, 0.4041], ["Si", 0.0, 0.8333, 0.4041], ["Si", 0.0, 0.3333, 0.4041], ["C", 1.0, 0.5, 0.3914], ["C", 0.1667, 0.8333, 0.3914], ["C", 0.0, 0.0, 0.3914], ["C", 0.1667, 0.3333, 0.3914], ["C", 0.3333, 0.6667, 0.3914], ["C", 0.3333, 0.1667, 0.3914], ["C", 0.5, 0.5, 0.3914], ["C", 0.6667, 0.8333, 0.3914], ["C", 0.5, 1.0, 0.3914], ["C", 0.6667, 0.3333, 0.3914], ["C", 0.8333, 0.6667, 0.3914], ["C", 0.8333, 0.1667, 0.3914], ["Si", 1.0, 0.5, 0.3528], ["Si", 0.1667, 0.8333, 0.3528], ["Si", 0.0, 0.0, 0.3528], ["Si", 0.1667, 0.3333, 0.3528], ["Si", 0.3333, 0.6667, 0.3528], ["Si", 0.3333, 0.1667, 0.3528], ["Si", 0.5, 0.5, 0.3528], ["Si", 0.6667, 0.8333, 0.3528], ["Si", 0.5, 1.0, 0.3528], ["Si", 0.6667, 0.3333, 0.3528], ["Si", 0.8333, 0.6667, 0.3528], ["Si", 0.8333, 0.1667, 0.3528], ["C", 0.1667, 0.6667, 0.34], ["C", 0.3333, 0.0, 0.34], ["C", 0.1667, 0.1667, 0.34], ["C", 0.3333, 0.5, 0.34], ["C", 0.5, 0.8333, 0.34], ["C", 0.5, 0.3333, 0.34], ["C", 0.6667, 0.6667, 0.34], ["C", 0.8333, 0.0, 0.34], ["C", 0.6667, 0.1667, 0.34], ["C", 0.8333, 0.5, 0.34], ["C", 0.0, 0.8333, 0.34], ["C", 0.0, 0.3333, 0.34], ["H", 0.1667, 0.6667, 0.3182], ["H", 0.3333, 0.0, 0.3182], ["H", 0.1667, 0.1667, 0.3182], ["H", 0.3333, 0.5, 0.3182], ["H", 0.5, 0.8333, 0.3182], ["H", 0.5, 0.3333, 0.3182], ["H", 0.6667, 0.6667, 0.3182], ["H", 0.8333, 0.0, 0.3182], ["H", 0.6667, 0.1667, 0.3182], ["H", 0.8333, 0.5, 0.3182], ["H", 0.0, 0.8333, 0.3182], ["H", 0.0, 0.3333, 0.3182], ["Si", 0.9973, 0.5045, 0.0022], ["Si", 0.1662, 0.8355, 0.0007], ["Si", 0.01, 0.012, 0.998], ["Si", 0.1642, 0.3394, 0.0014], ["Si", 0.3325, 0.6686, 0.0018], ["Si", 0.34, 0.1668, 0.9992], ["Si", 0.4965, 0.4967, 0.9977], ["Si", 0.6654, 0.8376, 0.9983], ["Si", 0.4944, 0.9966, 0.0023], ["Si", 0.6665, 0.3336, 0.9973], ["Si", 0.8333, 0.6766, 0.9984], ["Si", 0.8352, 0.1694, 0.0009], ["C", 0.1655, 0.6686, 0.0137], ["C", 0.3311, 0.9991, 0.0142], ["C", 0.1729, 0.1754, 0.0123], ["C", 0.3329, 0.5021, 0.0125], ["C", 0.4999, 0.8335, 0.0138], ["C", 0.5034, 0.3356, 0.0121], ["C", 0.6629, 0.6684, 0.0113], ["C", 0.8362, 0.0027, 0.0117], ["C", 0.6654, 0.1661, 0.0118], ["C", 0.8304, 0.5044, 0.0119], ["C", 0.0022, 0.8402, 0.0119], ["C", 0.9979, 0.3364, 0.0142], ["Si", 0.1664, 0.6672, 0.0519], ["Si", 0.3326, 0.9999, 0.0518], ["Si", 0.1679, 0.1681, 0.0509], ["Si", 0.3338, 0.5001, 0.0513], ["Si", 0.5004, 0.8331, 0.0517], ["Si", 0.5012, 0.3343, 0.0505], ["Si", 0.6658, 0.6666, 0.0502], ["Si", 0.8339, 0.9999, 0.0506], ["Si", 0.6663, 0.1669, 0.051], ["Si", 0.8318, 0.5008, 0.0507], ["Si", 0.0003, 0.8348, 0.0507], ["Si", 0.9996, 0.3334, 0.0521], ["C", 0.1667, 0.5, 0.064], ["C", 0.3333, 0.8333, 0.064], ["C", 0.1667, 1.0, 0.064], ["C", 0.3333, 0.3333, 0.064], ["C", 0.5, 0.6667, 0.064], ["C", 0.5, 0.1667, 0.064], ["C", 0.6667, 0.5, 0.064], ["C", 0.8333, 0.8333, 0.064], ["C", 0.6667, 1.0, 0.064], ["C", 0.8333, 0.3333, 0.064], ["C", 0.0, 0.6667, 0.064], ["C", 0.0, 0.1667, 0.064], ["Si", 0.1667, 0.5, 0.1025], ["Si", 0.3333, 0.8333, 0.1025], ["Si", 0.1667, 1.0, 0.1025], ["Si", 0.3333, 0.3333, 0.1025], ["Si", 0.5, 0.6667, 0.1025], ["Si", 0.5, 0.1667, 0.1025], ["Si", 0.6667, 0.5, 0.1025], ["Si", 0.8333, 0.8333, 0.1025], ["Si", 0.6667, 1.0, 0.1025], ["Si", 0.8333, 0.3333, 0.1025], ["Si", 0.0, 0.6667, 0.1025], ["Si", 0.0, 0.1667, 0.1025], ["C", 0.1667, 0.6667, 0.1153], ["C", 0.3333, 0.0, 0.1153], ["C", 0.1667, 0.1667, 0.1153], ["C", 0.3333, 0.5, 0.1153], ["C", 0.5, 0.8333, 0.1153], ["C", 0.5, 0.3333, 0.1153], ["C", 0.6667, 0.6667, 0.1153], ["C", 0.8333, 0.0, 0.1153], ["C", 0.6667, 0.1667, 0.1153], ["C", 0.8333, 0.5, 0.1153], ["C", 0.0, 0.8333, 0.1153], ["C", 0.0, 0.3333, 0.1153], ["Si", 0.1667, 0.6667, 0.1538], ["Si", 0.3333, 0.0, 0.1538], ["Si", 0.1667, 0.1667, 0.1538], ["Si", 0.3333, 0.5, 0.1538], ["Si", 0.5, 0.8333, 0.1538], ["Si", 0.5, 0.3333, 0.1538], ["Si", 0.6667, 0.6667, 0.1538], ["Si", 0.8333, 0.0, 0.1538], ["Si", 0.6667, 0.1667, 0.1538], ["Si", 0.8333, 0.5, 0.1538], ["Si", 0.0, 0.8333, 0.1538], ["Si", 0.0, 0.3333, 0.1538], ["C", 1.0, 0.5, 0.1665], ["C", 0.1667, 0.8333, 0.1665], ["C", 0.0, 0.0, 0.1665], ["C", 0.1667, 0.3333, 0.1665], ["C", 0.3333, 0.6667, 0.1665], ["C", 0.3333, 0.1667, 0.1665], ["C", 0.5, 0.5, 0.1665], ["C", 0.6667, 0.8333, 0.1665], ["C", 0.5, 1.0, 0.1665], ["C", 0.6667, 0.3333, 0.1665], ["C", 0.8333, 0.6667, 0.1665], ["C", 0.8333, 0.1667, 0.1665], ["Si", 1.0, 0.5, 0.205], ["Si", 0.1667, 0.8333, 0.205], ["Si", 0.0, 0.0, 0.205], ["Si", 0.1667, 0.3333, 0.205], ["Si", 0.3333, 0.6667, 0.205], ["Si", 0.3333, 0.1667, 0.205], ["Si", 0.5, 0.5, 0.205], ["Si", 0.6667, 0.8333, 0.205], ["Si", 0.5, 1.0, 0.205], ["Si", 0.6667, 0.3333, 0.205], ["Si", 0.8333, 0.6667, 0.205], ["Si", 0.8333, 0.1667, 0.205], ["C", 0.1667, 0.6667, 0.2179], ["C", 0.3333, 0.0, 0.2179], ["C", 0.1667, 0.1667, 0.2179], ["C", 0.3333, 0.5, 0.2179], ["C", 0.5, 0.8333, 0.2179], ["C", 0.5, 0.3333, 0.2179], ["C", 0.6667, 0.6667, 0.2179], ["C", 0.8333, 0.0, 0.2179], ["C", 0.6667, 0.1667, 0.2179], ["C", 0.8333, 0.5, 0.2179], ["C", 0.0, 0.8333, 0.2179], ["C", 0.0, 0.3333, 0.2179], ["H", 0.1667, 0.6667, 0.2396], ["H", 0.3333, 0.0, 0.2396], ["H", 0.1667, 0.1667, 0.2396], ["H", 0.3333, 0.5, 0.2396], ["H", 0.5, 0.8333, 0.2396], ["H", 0.5, 0.3333, 0.2396], ["H", 0.6667, 0.6667, 0.2396], ["H", 0.8333, 0.0, 0.2396], ["H", 0.6667, 0.1667, 0.2396], ["H", 0.8333, 0.5, 0.2396], ["H", 0.0, 0.8333, 0.2396], ["H", 0.0, 0.3333, 0.2396], ["O", 0.0117, 0.5135, 0.593], ["O", 0.4681, 0.9685, 0.9689], ["Si", 0.1365, 0.0349, 0.7343], ["Sr", 0.0068, 0.4455, 0.6817], ["Sr", 0.3401, 0.4017, 0.687], ["O", 0.8362, 0.4687, 0.7218], ["Sr", 0.7994, 0.9618, 0.756], ["O", 0.0336, 0.0409, 0.9657], ["Sr", 0.627, 0.159, 0.8058], ["Si", 0.3265, 0.8268, 0.9551], ["Si", 0.85, 0.7257, 0.8838], ["Sr", 0.9085, 0.286, 0.6192], ["O", 0.3342, 0.045, 0.8217], ["O", 0.0263, 0.9525, 0.6555], ["O", 0.1568, 0.4592, 0.8589], ["O", 0.0844, 0.697, 0.6795], ["O", 0.1292, 0.3454, 0.6549], ["Si", 0.847, 0.3546, 0.7431], ["O", 0.5086, 0.0762, 0.6816], ["O", 0.1869, 0.1783, 0.715], ["O", 0.9958, 0.4931, 0.9683], ["O", 0.4699, 0.4803, 0.965], ["O", 0.4786, 0.9802, 0.5894], ["O", 0.8624, 0.2427, 0.832], ["Sr", 0.6435, 0.1021, 0.9355], ["O", 0.9649, 0.9242, 0.7274], ["Sr", 0.8111, 0.8716, 0.6236], ["O", 0.7777, 0.7199, 0.8533], ["O", 0.9964, 0.0139, 0.5916], ["O", 0.6008, 0.6668, 0.6546], ["O", 0.3528, 0.8263, 0.9234], ["O", 0.6761, 0.3241, 0.9644], ["O", 0.4283, 0.293, 0.6527], ["O", 0.7165, 0.679, 0.906], ["Si", 0.289, 0.4395, 0.8719], ["O", 0.5725, 0.3581, 0.8062], ["O", 0.6577, 0.8747, 0.7115], ["Si", 0.9034, 0.1276, 0.818], ["O", 0.3068, 0.4951, 0.7846], ["O", 0.6479, 0.8441, 0.5905], ["O", 0.8389, 0.6965, 0.9658], ["O", 0.2098, 0.7605, 0.8116], ["O", 0.7569, 0.9653, 0.8177], ["O", 0.9756, 0.3645, 0.9228], ["Sr", 0.4984, 0.6596, 0.9335], ["Sr", 0.4591, 0.6626, 0.7378], ["Sr", 0.1666, 0.6577, 0.89], ["Sr", 0.657, 0.4896, 0.7623], ["O", 0.1828, 0.8247, 0.967], ["O", 0.0279, 0.1103, 0.8352], ["Sr", 0.3064, 0.2784, 0.8047], ["O", 0.4857, 0.4979, 0.5914], ["Sr", 0.624, 0.4611, 0.8486], ["O", 0.3517, 0.1518, 0.9673], ["Sr", 0.2554, 0.2498, 0.941], ["O", 0.3795, 0.4038, 0.8491], ["O", 0.8357, 0.6751, 0.5942], ["Sr", 0.6408, 0.4914, 0.6243], ["O", 0.5571, 0.512, 0.7183], ["O", 0.6763, 0.3171, 0.5927], ["Sr", 0.1282, 0.3336, 0.7496], ["O", 0.225, 0.8625, 0.8628], ["Sr", 0.5865, 0.05, 0.725], ["Sr", 0.0953, 0.4866, 0.8097], ["O", 0.2139, 0.2922, 0.8919], ["Sr", 0.8572, 0.9061, 0.9341], ["Sr", 0.6235, 0.3379, 0.6869], ["Sr", 0.012, 0.6793, 0.6297], ["Si", 0.9944, 0.3518, 0.9546], ["Sr", 0.5199, 0.1516, 0.6276], ["O", 0.8778, 0.2404, 0.7253], ["O", 0.1884, 0.8345, 0.5906], ["Sr", 0.1815, 0.1648, 0.6241], ["O", 0.3328, 0.6937, 0.5898], ["O", 0.3913, 0.5928, 0.8878], ["Sr", 0.8966, 0.8405, 0.8124], ["O", 0.1408, 0.3548, 0.967], ["O", 0.9796, 0.457, 0.7637], ["Sr", 0.6216, 0.8461, 0.8684], ["O", 0.8985, 0.6024, 0.886], ["O", 0.1581, 0.3378, 0.5928], ["O", 0.7867, 0.0667, 0.6471], ["O", 0.4997, 0.8994, 0.7664], ["Sr", 0.9573, 0.0968, 0.6828], ["O", 0.3385, 0.8467, 0.6343], ["O", 0.1676, 0.0826, 0.7666], ["Sr", 0.2985, 0.9421, 0.7754], ["Sr", 0.183, 0.0665, 0.866], ["Sr", 0.9513, 0.2312, 0.8797], ["Sr", 0.2373, 0.955, 0.6768], ["Sr", 0.5014, 0.7447, 0.802], ["O", 0.9765, 0.8906, 0.8906], ["Sr", 0.338, 0.5298, 0.6228], ["O", 0.3289, 0.6832, 0.968], ["O", 0.2266, 0.5361, 0.7165], ["O", 0.3461, 0.1579, 0.5923], ["Sr", 0.0979, 0.6746, 0.7262], ["Sr", 0.8144, 0.5254, 0.9356], ["O", 0.689, 0.26, 0.7579], ["Si", 0.3089, 0.8877, 0.8344], ["O", 0.9587, 0.1786, 0.7871], ["O", 0.708, 0.7282, 0.7792], ["O", 0.7446, 0.0199, 0.9015], ["O", 0.8077, 0.4234, 0.6505], ["Si", 0.3357, 0.8384, 0.602], ["O", 0.4667, 0.8977, 0.8368], ["O", 0.8586, 0.197, 0.9668], ["Sr", 0.758, 0.7213, 0.6953], ["O", 0.6586, 0.8512, 0.9654], ["O", 0.2271, 0.9478, 0.7283], ["Sr", 0.5618, 0.8856, 0.6642]]}, "structure_after_r2scan": {"lattice_angstrom": [[9.228, 5.328, 0.0], [-9.228, 5.328, 0.0], [0.0, 0.0, 49.125]], "sites_fractional": [["Si", 0.0006, 0.5031, 0.5601], ["Si", 0.1677, 0.8337, 0.5568], ["Si", 0.0029, 0.0038, 0.559], ["Si", 0.1677, 0.3314, 0.5597], ["Si", 0.3325, 0.6671, 0.5557], ["Si", 0.3387, 0.1664, 0.5595], ["Si", 0.4996, 0.4997, 0.5588], ["Si", 0.6617, 0.8321, 0.5586], ["Si", 0.4969, 0.995, 0.5553], ["Si", 0.6696, 0.3327, 0.5596], ["Si", 0.8329, 0.6671, 0.5606], ["Si", 0.8326, 0.1633, 0.5496], ["C", 0.1648, 0.6655, 0.5446], ["C", 0.3332, 0.9996, 0.5442], ["C", 0.1704, 0.168, 0.5459], ["C", 0.3315, 0.4992, 0.5456], ["C", 0.4986, 0.8315, 0.5435], ["C", 0.5032, 0.3337, 0.5459], ["C", 0.6673, 0.6673, 0.5461], ["C", 0.8332, 0.9971, 0.5446], ["C", 0.6648, 0.1641, 0.5449], ["C", 0.8342, 0.5007, 0.5464], ["C", 0.0002, 0.834, 0.5465], ["C", 0.0001, 0.3338, 0.5462], ["Si", 0.1655, 0.6663, 0.5065], ["Si", 0.3325, 0.9998, 0.5063], ["Si", 0.1682, 0.1671, 0.5074], ["Si", 0.3332, 0.4993, 0.507], ["Si", 0.4994, 0.8322, 0.5059], ["Si", 0.5009, 0.334, 0.5074], ["Si", 0.6667, 0.6662, 0.5075], ["Si", 0.8334, 0.9985, 0.5059], ["Si", 0.6655, 0.1664, 0.5057], ["Si", 0.8332, 0.5009, 0.5077], ["Si", 1.0, 0.8333, 0.5074], ["Si", 0.0007, 0.3341, 0.5063], ["C", 0.1667, 0.5, 0.4939], ["C", 0.3333, 0.8333, 0.4939], ["C", 0.1667, 1.0, 0.4939], ["C", 0.3333, 0.3333, 0.4939], ["C", 0.5, 0.6667, 0.4939], ["C", 0.5, 0.1667, 0.4939], ["C", 0.6667, 0.5, 0.4939], ["C", 0.8333, 0.8333, 0.4939], ["C", 0.6667, 1.0, 0.4939], ["C", 0.8333, 0.3333, 0.4939], ["C", 0.0, 0.6667, 0.4939], ["C", 0.0, 0.1667, 0.4939], ["Si", 0.1667, 0.5, 0.4553], ["Si", 0.3333, 0.8333, 0.4553], ["Si", 0.1667, 1.0, 0.4553], ["Si", 0.3333, 0.3333, 0.4553], ["Si", 0.5, 0.6667, 0.4553], ["Si", 0.5, 0.1667, 0.4553], ["Si", 0.6667, 0.5, 0.4553], ["Si", 0.8333, 0.8333, 0.4553], ["Si", 0.6667, 1.0, 0.4553], ["Si", 0.8333, 0.3333, 0.4553], ["Si", 0.0, 0.6667, 0.4553], ["Si", 0.0, 0.1667, 0.4553], ["C", 0.1667, 0.6667, 0.4425], ["C", 0.3333, 0.0, 0.4425], ["C", 0.1667, 0.1667, 0.4425], ["C", 0.3333, 0.5, 0.4425], ["C", 0.5, 0.8333, 0.4425], ["C", 0.5, 0.3333, 0.4425], ["C", 0.6667, 0.6667, 0.4425], ["C", 0.8333, 0.0, 0.4425], ["C", 0.6667, 0.1667, 0.4425], ["C", 0.8333, 0.5, 0.4425], ["C", 0.0, 0.8333, 0.4425], ["C", 0.0, 0.3333, 0.4425], ["Si", 0.1667, 0.6667, 0.4041], ["Si", 0.3333, 0.0, 0.4041], ["Si", 0.1667, 0.1667, 0.4041], ["Si", 0.3333, 0.5, 0.4041], ["Si", 0.5, 0.8333, 0.4041], ["Si", 0.5, 0.3333, 0.4041], ["Si", 0.6667, 0.6667, 0.4041], ["Si", 0.8333, 0.0, 0.4041], ["Si", 0.6667, 0.1667, 0.4041], ["Si", 0.8333, 0.5, 0.4041], ["Si", 0.0, 0.8333, 0.4041], ["Si", 0.0, 0.3333, 0.4041], ["C", 1.0, 0.5, 0.3914], ["C", 0.1667, 0.8333, 0.3914], ["C", 0.0, 0.0, 0.3914], ["C", 0.1667, 0.3333, 0.3914], ["C", 0.3333, 0.6667, 0.3914], ["C", 0.3333, 0.1667, 0.3914], ["C", 0.5, 0.5, 0.3914], ["C", 0.6667, 0.8333, 0.3914], ["C", 0.5, 1.0, 0.3914], ["C", 0.6667, 0.3333, 0.3914], ["C", 0.8333, 0.6667, 0.3914], ["C", 0.8333, 0.1667, 0.3914], ["Si", 1.0, 0.5, 0.3528], ["Si", 0.1667, 0.8333, 0.3528], ["Si", 0.0, 0.0, 0.3528], ["Si", 0.1667, 0.3333, 0.3528], ["Si", 0.3333, 0.6667, 0.3528], ["Si", 0.3333, 0.1667, 0.3528], ["Si", 0.5, 0.5, 0.3528], ["Si", 0.6667, 0.8333, 0.3528], ["Si", 0.5, 1.0, 0.3528], ["Si", 0.6667, 0.3333, 0.3528], ["Si", 0.8333, 0.6667, 0.3528], ["Si", 0.8333, 0.1667, 0.3528], ["C", 0.1667, 0.6667, 0.34], ["C", 0.3333, 0.0, 0.34], ["C", 0.1667, 0.1667, 0.34], ["C", 0.3333, 0.5, 0.34], ["C", 0.5, 0.8333, 0.34], ["C", 0.5, 0.3333, 0.34], ["C", 0.6667, 0.6667, 0.34], ["C", 0.8333, 0.0, 0.34], ["C", 0.6667, 0.1667, 0.34], ["C", 0.8333, 0.5, 0.34], ["C", 0.0, 0.8333, 0.34], ["C", 0.0, 0.3333, 0.34], ["H", 0.1667, 0.6667, 0.3182], ["H", 0.3333, 0.0, 0.3182], ["H", 0.1667, 0.1667, 0.3182], ["H", 0.3333, 0.5, 0.3182], ["H", 0.5, 0.8333, 0.3182], ["H", 0.5, 0.3333, 0.3182], ["H", 0.6667, 0.6667, 0.3182], ["H", 0.8333, 0.0, 0.3182], ["H", 0.6667, 0.1667, 0.3182], ["H", 0.8333, 0.5, 0.3182], ["H", 0.0, 0.8333, 0.3182], ["H", 0.0, 0.3333, 0.3182], ["Si", 0.997, 0.5019, 0.0018], ["Si", 0.1654, 0.8329, 0.0005], ["Si", 0.0085, 0.0092, 0.998], ["Si", 0.1646, 0.3374, 0.0016], ["Si", 0.332, 0.6662, 0.0023], ["Si", 0.3382, 0.1641, 0.9993], ["Si", 0.4962, 0.4936, 0.9984], ["Si", 0.6661, 0.8365, 0.9985], ["Si", 0.4927, 0.9937, 0.002], ["Si", 0.6645, 0.3289, 0.9975], ["Si", 0.8322, 0.6719, 0.9983], ["Si", 0.8358, 0.1677, 0.0014], ["C", 0.1644, 0.6661, 0.0136], ["C", 0.3302, 0.9969, 0.014], ["C", 0.1718, 0.1728, 0.0123], ["C", 0.333, 0.5003, 0.0128], ["C", 0.4998, 0.832, 0.0137], ["C", 0.5024, 0.3324, 0.0123], ["C", 0.6631, 0.6666, 0.0112], ["C", 0.836, 0.001, 0.0119], ["C", 0.6646, 0.1628, 0.0118], ["C", 0.83, 0.5011, 0.0116], ["C", 0.001, 0.8371, 0.0116], ["C", 0.9983, 0.3353, 0.0142], ["Si", 0.1659, 0.6667, 0.0518], ["Si", 0.3323, 0.9994, 0.0517], ["Si", 0.1679, 0.1678, 0.0509], ["Si", 0.3337, 0.4998, 0.0514], ["Si", 0.5005, 0.833, 0.0517], ["Si", 0.501, 0.3335, 0.0506], ["Si", 0.6658, 0.6664, 0.0502], ["Si", 0.8338, 0.9996, 0.0507], ["Si", 0.6659, 0.1659, 0.051], ["Si", 0.8318, 0.5002, 0.0506], ["Si", 0.0003, 0.8343, 0.0506], ["Si", 0.9997, 0.3334, 0.0521], ["C", 0.1667, 0.5, 0.064], ["C", 0.3333, 0.8333, 0.064], ["C", 0.1667, 1.0, 0.064], ["C", 0.3333, 0.3333, 0.064], ["C", 0.5, 0.6667, 0.064], ["C", 0.5, 0.1667, 0.064], ["C", 0.6667, 0.5, 0.064], ["C", 0.8333, 0.8333, 0.064], ["C", 0.6667, 1.0, 0.064], ["C", 0.8333, 0.3333, 0.064], ["C", 0.0, 0.6667, 0.064], ["C", 0.0, 0.1667, 0.064], ["Si", 0.1667, 0.5, 0.1025], ["Si", 0.3333, 0.8333, 0.1025], ["Si", 0.1667, 1.0, 0.1025], ["Si", 0.3333, 0.3333, 0.1025], ["Si", 0.5, 0.6667, 0.1025], ["Si", 0.5, 0.1667, 0.1025], ["Si", 0.6667, 0.5, 0.1025], ["Si", 0.8333, 0.8333, 0.1025], ["Si", 0.6667, 1.0, 0.1025], ["Si", 0.8333, 0.3333, 0.1025], ["Si", 0.0, 0.6667, 0.1025], ["Si", 0.0, 0.1667, 0.1025], ["C", 0.1667, 0.6667, 0.1153], ["C", 0.3333, 0.0, 0.1153], ["C", 0.1667, 0.1667, 0.1153], ["C", 0.3333, 0.5, 0.1153], ["C", 0.5, 0.8333, 0.1153], ["C", 0.5, 0.3333, 0.1153], ["C", 0.6667, 0.6667, 0.1153], ["C", 0.8333, 0.0, 0.1153], ["C", 0.6667, 0.1667, 0.1153], ["C", 0.8333, 0.5, 0.1153], ["C", 0.0, 0.8333, 0.1153], ["C", 0.0, 0.3333, 0.1153], ["Si", 0.1667, 0.6667, 0.1538], ["Si", 0.3333, 0.0, 0.1538], ["Si", 0.1667, 0.1667, 0.1538], ["Si", 0.3333, 0.5, 0.1538], ["Si", 0.5, 0.8333, 0.1538], ["Si", 0.5, 0.3333, 0.1538], ["Si", 0.6667, 0.6667, 0.1538], ["Si", 0.8333, 0.0, 0.1538], ["Si", 0.6667, 0.1667, 0.1538], ["Si", 0.8333, 0.5, 0.1538], ["Si", 0.0, 0.8333, 0.1538], ["Si", 0.0, 0.3333, 0.1538], ["C", 1.0, 0.5, 0.1665], ["C", 0.1667, 0.8333, 0.1665], ["C", 0.0, 0.0, 0.1665], ["C", 0.1667, 0.3333, 0.1665], ["C", 0.3333, 0.6667, 0.1665], ["C", 0.3333, 0.1667, 0.1665], ["C", 0.5, 0.5, 0.1665], ["C", 0.6667, 0.8333, 0.1665], ["C", 0.5, 1.0, 0.1665], ["C", 0.6667, 0.3333, 0.1665], ["C", 0.8333, 0.6667, 0.1665], ["C", 0.8333, 0.1667, 0.1665], ["Si", 1.0, 0.5, 0.205], ["Si", 0.1667, 0.8333, 0.205], ["Si", 0.0, 0.0, 0.205], ["Si", 0.1667, 0.3333, 0.205], ["Si", 0.3333, 0.6667, 0.205], ["Si", 0.3333, 0.1667, 0.205], ["Si", 0.5, 0.5, 0.205], ["Si", 0.6667, 0.8333, 0.205], ["Si", 0.5, 1.0, 0.205], ["Si", 0.6667, 0.3333, 0.205], ["Si", 0.8333, 0.6667, 0.205], ["Si", 0.8333, 0.1667, 0.205], ["C", 0.1667, 0.6667, 0.2179], ["C", 0.3333, 0.0, 0.2179], ["C", 0.1667, 0.1667, 0.2179], ["C", 0.3333, 0.5, 0.2179], ["C", 0.5, 0.8333, 0.2179], ["C", 0.5, 0.3333, 0.2179], ["C", 0.6667, 0.6667, 0.2179], ["C", 0.8333, 0.0, 0.2179], ["C", 0.6667, 0.1667, 0.2179], ["C", 0.8333, 0.5, 0.2179], ["C", 0.0, 0.8333, 0.2179], ["C", 0.0, 0.3333, 0.2179], ["H", 0.1667, 0.6667, 0.2396], ["H", 0.3333, 0.0, 0.2396], ["H", 0.1667, 0.1667, 0.2396], ["H", 0.3333, 0.5, 0.2396], ["H", 0.5, 0.8333, 0.2396], ["H", 0.5, 0.3333, 0.2396], ["H", 0.6667, 0.6667, 0.2396], ["H", 0.8333, 0.0, 0.2396], ["H", 0.6667, 0.1667, 0.2396], ["H", 0.8333, 0.5, 0.2396], ["H", 0.0, 0.8333, 0.2396], ["H", 0.0, 0.3333, 0.2396], ["O", 0.0113, 0.5053, 0.5929], ["O", 0.4638, 0.9625, 0.9684], ["Si", 0.1463, 0.0113, 0.7323], ["Sr", 0.0028, 0.4187, 0.68], ["Sr", 0.3496, 0.389, 0.6859], ["O", 0.8507, 0.43, 0.7197], ["Sr", 0.8176, 0.943, 0.7537], ["O", 0.0299, 0.0369, 0.9656], ["Sr", 0.6343, 0.1278, 0.8055], ["Si", 0.323, 0.819, 0.9548], ["Si", 0.8229, 0.6915, 0.8832], ["Sr", 0.9156, 0.2724, 0.6173], ["O", 0.3331, 0.0103, 0.8233], ["O", 0.0306, 0.9272, 0.6541], ["O", 0.1526, 0.427, 0.8596], ["O", 0.0983, 0.6715, 0.6783], ["O", 0.1367, 0.3273, 0.6543], ["Si", 0.8606, 0.3262, 0.7435], ["O", 0.5153, 0.0596, 0.6821], ["O", 0.2054, 0.1567, 0.7132], ["O", 0.9941, 0.4878, 0.9675], ["O", 0.471, 0.4739, 0.9656], ["O", 0.4796, 0.9771, 0.5892], ["O", 0.866, 0.2165, 0.8322], ["Sr", 0.6543, 0.0842, 0.9376], ["O", 0.9759, 0.9045, 0.7235], ["Sr", 0.815, 0.8597, 0.6226], ["O", 0.7476, 0.6959, 0.8534], ["O", 0.995, 0.0142, 0.5913], ["O", 0.6034, 0.6554, 0.6544], ["O", 0.3474, 0.8092, 0.9232], ["O", 0.671, 0.3135, 0.9646], ["O", 0.4378, 0.2823, 0.652], ["O", 0.6998, 0.6614, 0.9065], ["Si", 0.2814, 0.4048, 0.8732], ["O", 0.574, 0.3281, 0.8059], ["O", 0.6623, 0.8538, 0.7117], ["Si", 0.9285, 0.121, 0.8175], ["O", 0.3382, 0.4849, 0.7821], ["O", 0.6533, 0.8473, 0.5905], ["O", 0.8357, 0.6854, 0.9655], ["O", 0.2374, 0.7324, 0.8119], ["O", 0.7904, 0.9792, 0.8034], ["O", 0.9818, 0.353, 0.9224], ["Sr", 0.4948, 0.6506, 0.9362], ["Sr", 0.4724, 0.6393, 0.7386], ["Sr", 0.1545, 0.6157, 0.8923], ["Sr", 0.6584, 0.4595, 0.7628], ["O", 0.1805, 0.8194, 0.9666], ["O", 0.0035, 0.058, 0.839], ["Sr", 0.3087, 0.2592, 0.8052], ["O", 0.4887, 0.4975, 0.5915], ["Sr", 0.6224, 0.4287, 0.8491], ["O", 0.3475, 0.1477, 0.9674], ["Sr", 0.2549, 0.2466, 0.9409], ["O", 0.3806, 0.3837, 0.8502], ["O", 0.8366, 0.6693, 0.5939], ["Sr", 0.6417, 0.4813, 0.6234], ["O", 0.5697, 0.4901, 0.7175], ["O", 0.6775, 0.3126, 0.5921], ["Sr", 0.1492, 0.3146, 0.7494], ["O", 0.233, 0.8211, 0.8636], ["Sr", 0.5854, 0.0258, 0.7261], ["Sr", 0.1106, 0.4643, 0.8098], ["O", 0.2045, 0.2503, 0.8909], ["Sr", 0.8619, 0.8854, 0.9346], ["Sr", 0.6287, 0.3198, 0.6868], ["Sr", 0.0122, 0.6663, 0.6293], ["Si", 0.9971, 0.3475, 0.9546], ["Sr", 0.527, 0.1456, 0.627], ["O", 0.8924, 0.2034, 0.7291], ["O", 0.1902, 0.8314, 0.591], ["Sr", 0.1846, 0.1536, 0.6234], ["O", 0.3338, 0.6905, 0.5898], ["O", 0.3707, 0.5496, 0.8923], ["Sr", 0.8822, 0.8153, 0.8136], ["O", 0.1443, 0.354, 0.9671], ["O", 0.9934, 0.4363, 0.7634], ["Sr", 0.5895, 0.7993, 0.8747], ["O", 0.8468, 0.5508, 0.883], ["O", 0.1598, 0.3329, 0.5927], ["O", 0.8012, 0.0576, 0.6479], ["O", 0.4933, 0.8779, 0.7663], ["Sr", 0.972, 0.0786, 0.6824], ["O", 0.3461, 0.8452, 0.6343], ["O", 0.1645, 0.0562, 0.7647], ["Sr", 0.2911, 0.9124, 0.7765], ["Sr", 0.1759, 0.0214, 0.8672], ["Sr", 0.9447, 0.1945, 0.8797], ["Sr", 0.2436, 0.9324, 0.6761], ["Sr", 0.5078, 0.7285, 0.8011], ["O", 0.9675, 0.8433, 0.8901], ["Sr", 0.3375, 0.5236, 0.6223], ["O", 0.3274, 0.6783, 0.9684], ["O", 0.2408, 0.5116, 0.7159], ["O", 0.35, 0.1565, 0.592], ["Sr", 0.1146, 0.6462, 0.7253], ["Sr", 0.7972, 0.5076, 0.9356], ["O", 0.702, 0.2383, 0.7583], ["Si", 0.3217, 0.8584, 0.8354], ["O", 0.0501, 0.2181, 0.7951], ["O", 0.7133, 0.7032, 0.7774], ["O", 0.7408, 0.9926, 0.9028], ["O", 0.81, 0.4085, 0.6498], ["Si", 0.3382, 0.8357, 0.602], ["O", 0.4861, 0.8808, 0.838], ["O", 0.8625, 0.1952, 0.9672], ["Sr", 0.763, 0.7044, 0.6942], ["O", 0.663, 0.8523, 0.9653], ["O", 0.2343, 0.9206, 0.728], ["Sr", 0.5716, 0.8764, 0.6639]]}, "definitions": "The barrier for holes is the channel's valence edge less the insulator's, and that for electrons is the insulator's conduction edge less the channel's. By our own rule, the glass's valence edge passes over one filled level for every 20 anions, which in oxides usually puts it 0.2 to 0.7 eV under the highest, and with nitrogen can put it further. Its conduction edge passes over up to as many empty levels that are spread over fewer than ten atoms.", "run_times": ["r²SCAN and HSE06 on the channel's crystal (8 atoms): 8 s on 16 vCPUs (Intel Xeon).", "melt, quench and vibrations of the glass with PET-MAD, 6 runs (99 atoms): 1,245 to 2,985 s each on 4 vCPUs (AMD EPYC).", "r²SCAN relaxation of the glass in the DFT code, 6 runs (99 atoms): 154 to 745 s each on 16 vCPUs (AMD EPYC, Intel Xeon).", "levels of the glass in the DFT code, once with HSE06 and twice with dielectric-dependent PBE0, 6 runs (99 atoms): 181 to 401 s each on 16 vCPUs (AMD EPYC, Intel Xeon).", "melt and quench of the insulator on the channel with PET-MAD, 10 runs (279 atoms): 828 to 8,291 s each on 16 vCPUs (AMD EPYC, Intel Xeon).", "r²SCAN relaxation of the stack in the DFT code, 10 runs (375 atoms): 219 to 902 s each on 16 vCPUs (AMD EPYC, Intel Xeon)."]}